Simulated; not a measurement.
{"formula": "AgZn3InS5", "space_group": "P1", "property": "point defect", "of": {"defect": "S vacancy", "site": ["S", "1a", 0.3932, 0.0177, 0.9891]}, "method": {"name": "HSE06 supercell at one k-point, with the atoms held where r²SCAN left them after a search in PBEsol, and corrected for its size", "program": "VASP 6.6.1, with our DFT code for the band gap and the permittivities, and pydefect 0.10.1 for the correction", "known_error": "Seven anion vacancies' levels were 0.5 eV from measured ones on average."}, "notes": ["Only the nearest neighbours are listed, so longer bonds may be left out.", "The remaining notes are on the crystal's structure and ground state.", "r²SCAN puts Cu's and Ag's filled d levels too high, so such a compound's gap is typically 0.6 to 1.1 eV too narrow, and can close."], "caution": "Some of these results are doubtful; see the notes after them.", "values": {"host_band_gap_eV": 2.41, "stable_charges": [2, 0], "further_charges_may_be_stable": true, "transition_levels": [{"charges": "+2/0", "above_valence_band_eV": 0.85, "below_conduction_band_eV": 1.55}]}, "structure": {"cell": {"a": 6.433, "b": 6.788, "c": 10.397, "alpha": 70.84, "beta": 89.95, "gamma": 89.91}, "sites": [["Ag", "1a", 0, 0, 0], ["Ag", "1a", 0.498, 0.5224, 0.6046], ["Zn", "1a", 0.0013, 0.1942, 0.5921], ["Zn", "1a", 0.4951, 0.9396, 0.7926], ["Zn", "1a", 0.4966, 0.3366, 0.0077], ["Zn", "1a", 0.496, 0.1272, 0.4069], ["Zn", "1a", 0.9893, 0.3921, 0.2111], ["Zn", "1a", 0.9945, 0.8012, 0.4052], ["In", "1a", 0.4966, 0.7371, 0.1987], ["In", "1a", 0.9962, 0.603, 0.803], ["S", "1a", 0.3585, 0.8151, 0.3969], ["S", "1a", 0.3602, 0.1768, 0.5982], ["S", "1a", 0.3605, 0.3867, 0.2072], ["S", "1a", 0.3802, 0.6019, 0.8181], ["S", "1a", 0.3932, 0.0177, 0.9891], ["S", "1a", 0.8579, 0.9498, 0.785], ["S", "1a", 0.8591, 0.3456, 0.0143], ["S", "1a", 0.8622, 0.1266, 0.4004], ["S", "1a", 0.8807, 0.7168, 0.2165], ["S", "1a", 0.8926, 0.5239, 0.596]], "relaxed_in": "r²SCAN", "starting_structure": "a calculated one from the Materials Project"}, "ground_state": {"method": "r²SCAN", "program": "our DFT code", "energy_above_hull_meV_per_atom": 15, "magnetic_order": "none"}, "notes_on_the_results": {"notes": ["Charges from +2 to 0 were calculated, in a supercell of 80 atoms whose images lie 12.2 Å apart. There, at one mean-value k-point, away from Γ, VASP relaxed nine defect structures with PBEsol, and then, with r²SCAN, the best at each charge that the defect held. A relaxation stops, often at its first step in the second functional, once it is predicted to gain under 4 meV more in the first or 8 meV in the second, and that gain is counted. One that runs out of steps may have up to 50 meV left. The size correction (after Kumagai and Oba) uses a static permittivity of 8.7 to 9.1 by axis. Of three sites it is on the one that is lowest at a charge of +2, by 0.09 and 0.20 eV in PBEsol. Its other charges were started only there, and on another site its levels may differ. Of the ten sites that S has, only three were calculated.", "VASP then ran HSE06 on three of the defect's structures and on the perfect cell, with the atoms held. Those are the states that were stable in r²SCAN or might become so, and the hybrid hasn't tested any other charge. The valence-band top is the perfect cell's highest level, moved by r²SCAN's step from its k-point to the true top, and the gap of 2.4 eV is HSE06's by our DFT code.", "As the Fermi level rises through the gap, the defect's charge goes from +2 to 0. (+2/0) lies 0.85 eV above the valence-band top and 1.55 eV below the conduction-band bottom. It takes more than one electron at once (negative U), and there the charge +1 lies 0.23 eV higher. No negative state was found to be stable in the gap.", "Counting from the valence-band top, the study from r²SCAN's energies, in the same gap, has (+2/0) at 0.79 eV.", "At a charge of +2, one In atom nearby moves 1.0 Å away from the site, and then has 3 S at 2.36 to 2.42 Å. At a charge of 0, its 2 nearest Zn (at first 2.33 to 2.36 Å away) move by up to 0.6 Å outwards and 0.2 Å inwards, its nearest In (at first 2.47 Å away) moves about 0.5 Å inwards, and its nearest Ag (at first 2.53 Å away) moves about 0.8 Å inwards.", "No run was made at a negative charge, since the search stops where PBEsol shows no level of the defect's own for more electrons, so such a state isn't ruled out.", "HSE06 often makes so wide a gap too narrow, by a few tenths of an eV or, in the widest, by over 2 eV, so levels may lie further from one edge or both than is given, and one just inside the true gap may be missed."]}, "run_times": {"this_property": ["Our DFT code, r²SCAN single point (20 atoms, 24 k-points): 15 s on 4 vCPUs (AMD EPYC).", "Our DFT code, HSE06 single point (20 atoms, 24 k-points): 79 s on 32 vCPUs (AMD EPYC).", "Our DFT code, r²SCAN single point with band energies (20 atoms, 54 k-points, bands at 4 k-points): 31 s on 4 vCPUs (AMD EPYC).", "Our DFT code, r²SCAN DFPT Γ-point phonons, permittivity and Born charges with their ground state (20 atoms, 36 k-points, further k-points of its own for the field's response): 11 s on one H100 GPU.", "pydefect, finite-size charge corrections, 10 runs: 2 to 4 s each on 4 vCPUs, summing to 24 s.", "Its runs, timed or not, include those on the perfect crystal, and the semilocal search for the defect's structures."]}}